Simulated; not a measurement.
{"formula": "GeOSe", "space_group": "P-4", "property": "relaxed structure and formation energy", "method": {"name": "r²SCAN", "program": "dft", "known_error": "On oxides and halides in our tests, it missed measured formation enthalpies by 0.07 eV per atom and volumes by 1% on average. Its competing phases and elements may have used any of our builds. Put on one zero, their energies agreed within 0.13 meV per atom in nine of ten, but about one magnetic run in fifty ended in another state."}, "notes": ["A learned potential took the relaxation's first steps, and DFT finished it. No distortion of lower symmetry was looked for, except any that an order of spins or orbitals brings, so the crystal may be unstable against one.", "The hull is built from a list of measured and predicted phases of these elements, in the same method. Most of those were relaxed by a learned potential and then loosely by DFT, which in a few left the potential's cell as it was.", "A label such as Ge1 counts that element's sites, in the structure's order.", "The gap in r²SCAN is typically 20 to 30% too narrow, by our tests."], "structure": {"cell": {"a": 5.32, "c": 8.957}, "sites": [["Ge", "1a", 0, 0, 0], ["Ge", "1d", 0.5, 0.5, 0.5], ["Ge", "2g", 0, 0.5, 0.2059], ["O", "4h", 0.1343, 0.2569, 0.0956], ["Se", "4h", 0.2343, 0.2629, 0.6542]], "relaxed_in": "r²SCAN", "before_relaxation": {"source": "a calculated one from the Open Quantum Materials Database", "space_group": "P-4", "cell": {"a": 5.318, "c": 9.034}, "sites": [["Ge", "1a", 0, 0, 0], ["Ge", "1d", 0.5, 0.5, 0.5], ["Ge", "2g", 0, 0.5, 0.2071], ["O", "4h", 0.1412, 0.2566, 0.0962], ["Se", "4h", 0.2274, 0.2615, 0.6522]]}}, "values": {"formation_energy_eV_per_atom": -0.948, "energy_above_hull_meV_per_atom": 120, "cohesive_energy_eV_per_atom": 4.03, "band_gap_eV": 2.09, "gap_is_direct": true, "least_direct_gap_eV": 2.09, "density_g_per_cm3": 4.39, "volume_Å3_per_atom": 21.12, "magnetic_order": "none", "dimensions_of_bonding": 3, "is_polar": false, "nearest_neighbours_Å": {"Ge–O": 1.76, "Ge–Se": 2.34}, "neighbours": {"Ge1": "4 O at 1.76 Å [GeO₄ tetrahedron, angles 104 to 122°]", "Ge2": "4 Se at 2.34 Å [GeSe₄ tetrahedron]", "Ge3": "2 O at 1.78 Å (112° apart) and 2 Se at 2.35 Å [GeO₂Se₂ tetrahedron, angles 96 to 120°]", "O": "2 Ge at 1.76 and 1.78 Å (132° apart)", "Se": "2 Ge at 2.34 and 2.35 Å (106° apart)"}, "shortest_distances_of_other_pairs_Å": {"Ge–Ge": 3.24}, "lowest_mixture_of_other_formulas": [{"formula": "GeO2", "space_group": "P4_2/mnm", "share_of_atoms": 0.5, "formation_energy_eV_per_atom": -1.818, "structure_is_from": "the Materials Project"}, {"formula": "GeSe2", "space_group": "P2_1/c", "share_of_atoms": 0.5, "formation_energy_eV_per_atom": -0.317, "structure_is_from": "the Materials Project"}], "energy_above_that_mixture_meV_per_atom": 120}, "notes_on_the_results": {"notes": ["Through its 4 O, Ge1 shares corners with 4 Ge (Ge–O–Ge 132°). Through its 4 Se, Ge2 shares corners with 4 Ge (Ge–Se–Ge 106°). Through its 2 O and 2 Se, Ge3 shares corners with 4 Ge (Ge–O/Se–Ge 106 to 132°).", "The formation energy is relative to diamond Ge, O₂ molecules and trigonal Se.", "Another structure of this formula, one from Alexandria in space group P2_1/c, whose strongest bonds, judged by their lengths, form layers, lies 46 meV per atom below the crystal. That structure has a formation energy of −0.994 eV per atom and 23.1 Å³ per atom, and is listed with 12 atoms in its primitive cell. On its own mesh of k-points, that structure's gap is 2.5 eV in r²SCAN.", "No moments survive from a start with parallel spins.", "The band gap is direct, at Γ."]}, "run_times": {"relaxation_and_ground_state": ["The learned potential PET-MAD, first guess at the structure, which DFT may not use (12 atoms): 17 s on 4 vCPUs (Intel Xeon).", "r²SCAN single point, 2 runs (12 atoms): 18 s (36 k-points, spin-polarised) and 45 s (150 k-points) on 4 vCPUs (Intel Xeon).", "r²SCAN relaxation (12 atoms, 36 k-points, 6 steps): 16 s on 4 vCPUs (Intel Xeon).", "r²SCAN single point with band energies, 2 runs (12 atoms, 36 k-points): 11 s (bands at 3 k-points) and 27 s (bands at 50 k-points) on 4 vCPUs (Intel Xeon).", "Together these used 8.9 vCPU-minutes."]}}